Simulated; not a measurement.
{"formula": "Mg2IrPd", "space_group": "P4/mmm", "property": "relaxed structure and formation energy", "method": {"name": "r²SCAN", "program": "our DFT code", "known_error": "On alloys and other crystals with few anions or none in our tests, it missed measured formation enthalpies by 0.05 eV per atom and volumes by 1.5% on average. Its competing phases and elements may have used any of our builds. Put on one zero, their energies agreed within 0.13 meV per atom in nine of ten, but about one magnetic run in fifty ended in another state."}, "notes": ["A learned potential took the relaxation's first steps, and DFT finished it. No distortion of lower symmetry was looked for, except any that an order of spins or orbitals brings, so the crystal may be unstable against one.", "The values with spin–orbit coupling rest on a further run, with no atom moved. All the others leave it out. In our tests on six compounds, our DFT code and VASP differed by 0.01 eV per atom on average in the coupling's effect on the formation energy.", "The hull is built from a list of measured and predicted phases of these elements, in the same method. Most of those were relaxed by a learned potential and then loosely by DFT, which in a few left the potential's cell as it was.", "In our tests the cohesive energies of 22 transition metals missed by 0.4 eV per atom on average, and a compound carries its elements' errors in proportion.", "The states at the Fermi level are averaged over about 0.1 eV.", "The formation energy is relative to hcp Mg, fcc Ir and fcc Pd (ferromagnetic in r²SCAN, unlike the real metal; the moments lower that metal by about 10 meV per Pd atom)."], "structure": {"cell": {"a": 3.13, "c": 6.191}, "sites": [["Mg", "2g", 0, 0, 0.241], ["Ir", "1c", 0.5, 0.5, 0], ["Pd", "1d", 0.5, 0.5, 0.5]], "relaxed_in": "r²SCAN", "before_relaxation": {"source": "a calculated one from the Alexandria database", "space_group": "P4/mmm", "cell": {"a": 3.166, "c": 6.227}, "sites": [["Mg", "2g", 0, 0, 0.2399], ["Ir", "1c", 0.5, 0.5, 0], ["Pd", "1d", 0.5, 0.5, 0.5]]}}, "values": {"formation_energy_eV_per_atom": -0.547, "energy_above_hull_meV_per_atom": 17, "cohesive_energy_eV_per_atom": 4.21, "band_gap_eV": 0.0, "states_at_fermi_level_per_eV_per_atom": 0.28, "unenhanced_sommerfeld_coefficient_mJ_per_K2_per_mol_of_atoms": 0.66, "density_g_per_cm3": 9.51, "volume_Å3_per_atom": 15.16, "magnetic_order": "none", "formation_energy_with_spin_orbit_eV_per_atom": -0.531, "band_gap_with_spin_orbit_eV": 0.0, "states_at_fermi_level_with_spin_orbit_per_eV_per_atom": 0.36, "dimensions_of_bonding": 3, "is_polar": false, "nearest_neighbours_Å": {"Mg–Ir": 2.67, "Mg–Pd": 2.73}, "neighbours": {"Mg": "4 Ir at 2.67 Å, 4 Pd at 2.73 Å and 6 Mg (1 at 2.98, 4 at 3.13 and 1 at 3.21 Å)", "Ir": "8 Mg at 2.67 Å, 2 Pd at 3.10 Å and 4 Ir at 3.13 Å", "Pd": "8 Mg at 2.73 Å, 2 Ir at 3.10 Å and 4 Pd at 3.13 Å"}, "lowest_mixture_of_other_formulas": [{"formula": "Mg4IrPd3", "space_group": "P4/mmm", "share_of_atoms": 0.667, "formation_energy_eV_per_atom": -0.645, "structure_is_by_analogy": true}, {"formula": "MgIr", "space_group": "Cmce", "share_of_atoms": 0.333, "formation_energy_eV_per_atom": -0.401, "structure_is_from": "the Materials Project"}], "energy_above_that_mixture_meV_per_atom": 17}, "notes_on_the_results": {"notes": ["Another structure of this formula, one from the Materials Project in space group Fm-3m, lies 22 meV per atom above the crystal.", "No lower state came from starting with parallel spins."]}, "run_times": {"relaxation_and_ground_state": ["The learned potential PET-MAD, first guess at the structure, which DFT may not use (4 atoms): 17 s on 4 vCPUs (Intel Xeon).", "Our DFT code, r²SCAN single point, 4 runs (4 atoms): from 6 s (150 k-points, spin-polarised) to 7 s (512 k-points, spin-polarised, light settings) on 4 vCPUs, summing to 26 s.", "Our DFT code, r²SCAN relaxation (4 atoms, 576 k-points, 4 steps): 10 s on 4 vCPUs (AMD EPYC).", "Our DFT code, r²SCAN relaxation (4 atoms, 3,388 k-points, 5 steps): 11 s on 16 vCPUs (AMD EPYC).", "Our DFT code, r²SCAN single point with band energies (4 atoms, 810 k-points, bands at 325 k-points): 9 s on 4 vCPUs (AMD EPYC).", "Our DFT code, r²SCAN single point with density of states (4 atoms, 2,250 k-points): 10 s on 4 vCPUs (Intel Xeon).", "Our DFT code, r²SCAN+SOC single point with density of states (4 atoms, 2,250 k-points): 16 s on 16 vCPUs (AMD EPYC).", "Together these used 12 vCPU-minutes."]}}